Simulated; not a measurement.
{"formula": "MgSnF4", "space_group": "C2/c", "property": "relaxed structure and formation energy", "method": {"name": "r²SCAN", "program": "dft", "known_error": "On oxides and halides in our tests, it missed measured formation enthalpies by 0.07 eV per atom and volumes by 1% on average. Its competing phases and elements may have used any of our builds. Put on one zero, their energies agreed within 0.13 meV per atom in nine of ten, but about one magnetic run in fifty ended in another state."}, "notes": ["A learned potential took the relaxation's first steps, and DFT finished it. No distortion of lower symmetry was looked for, except any that an order of spins or orbitals brings, so the crystal may be unstable against one.", "The values with spin–orbit coupling rest on a further run, with no atom moved. All the others leave it out.", "The hull is built from a list of measured and predicted phases of these elements, in the same method. Most of those were relaxed by a learned potential and then loosely by DFT, which in a few left the potential's cell as it was.", "A label such as F1 counts that element's sites, in the structure's order.", "The formation energy is relative to hcp Mg, grey Sn and F₂ molecules.", "The gap of a halide in r²SCAN is typically 25 to 35% too narrow, by our tests."], "values": {"formation_energy_eV_per_atom": -2.988, "energy_above_hull_meV_per_atom": 133, "cohesive_energy_eV_per_atom": 4.4, "band_gap_eV": 3.77, "gap_is_direct": false, "least_direct_gap_eV": 3.79, "density_g_per_cm3": 4.37, "volume_Å3_per_atom": 13.86, "magnetic_order": "none", "formation_energy_with_spin_orbit_eV_per_atom": -2.981, "band_gap_with_spin_orbit_eV": 3.73, "least_direct_gap_with_spin_orbit_eV": 3.75, "dimensions_of_bonding": 3, "is_polar": false, "nearest_neighbours_Å": {"Mg–F": 1.95, "Sn–F": 2.41}, "neighbours": {"Mg": "6 F (2 at 1.95, 2 at 2.05 and 2 at 2.07 Å)", "Sn": "8 F (4 at 2.41, 2 at 2.55 and 2 at 2.74 Å) [SnF₈ cube]", "F1": "2 Mg at 2.05 and 2.07 Å (108° apart) and 2 Sn at 2.41 and 2.74 Å", "F2": "1 Mg at 1.95 Å and 2 Sn at 2.41 and 2.55 Å"}, "shortest_distances_of_other_pairs_Å": {"Mg–Mg": 3.34, "Mg–Sn": 3.63, "Sn–Sn": 3.9}, "lowest_mixture_of_other_formulas": [{"formula": "MgF2", "space_group": "P4_2/mnm", "share_of_atoms": 0.5, "formation_energy_eV_per_atom": -3.835, "structure_is_from": "the Materials Project"}, {"formula": "SnF2", "space_group": "Pbcn", "share_of_atoms": 0.5, "formation_energy_eV_per_atom": -2.406, "structure_is_from": "our own calculations"}], "energy_above_that_mixture_meV_per_atom": 133}, "structure": {"cell": {"a": 11.641, "b": 5.588, "c": 5.428, "beta": 109.65}, "sites": [["Mg", "4e", 0, 0.1736, 0.25], ["Sn", "4c", 0.25, 0.25, 0], ["F", "8f", 0.1007, 0.0724, 0.6237], ["F", "8f", 0.1268, 0.399, 0.2451]], "relaxed_in": "r²SCAN", "before_relaxation": {"source": "a calculated one from the Alexandria database", "space_group": "C2/c", "cell": {"a": 11.759, "b": 5.684, "c": 5.507, "beta": 109.86}, "sites": [["Mg", "4e", 0, 0.1744, 0.25], ["Sn", "4c", 0.25, 0.25, 0], ["F", "8f", 0.1012, 0.0716, 0.6244], ["F", "8f", 0.1274, 0.3981, 0.2444]]}}, "notes_on_the_results": {"notes": ["Through its 6 F, Mg shares edges with 2 Mg and 4 Sn, and corners with 4 Sn. Through its 8 F, Sn shares edges with 4 Mg and 4 Sn, and corners with 4 Mg.", "Another structure of this formula, one from Alexandria in space group P-1, lies 105 meV per atom below the crystal. That structure has a formation energy of −3.093 eV per atom and 13.3 Å³ per atom, and is listed with 12 atoms in its primitive cell. On its own mesh of k-points, that structure's gap is 4.0 eV in r²SCAN.", "The SnF₂ in the mixture lies 4 meV per atom below a measured form, which is in space group C2/c (COD 1523455).", "No moments survive from a start with parallel spins.", "The band gap is indirect, from a point near k = (0.5, 0, 0.12) to the zone-boundary point k = (1, 0, 0). At their nearest, the two edges' k-points lie 0.27 Å⁻¹ apart. The least direct gap lies at the zone-boundary point k = (1, 0, 0). Here k is in the reciprocal axes of the conventional cell."]}, "run_times": {"relaxation_and_ground_state": ["The learned potential PET-MAD, first guess at the structure, which DFT may not use (12 atoms): 13 s on 4 vCPUs (AMD EPYC).", "r²SCAN single point, 3 runs (12 atoms): from 6 s (48 k-points) to 13 s (216 k-points) on 4 vCPUs (AMD EPYC), summing to 29 s.", "r²SCAN relaxation (12 atoms, 60 k-points, 7 steps): 16 s on 4 vCPUs (AMD EPYC).", "r²SCAN single point with band energies (12 atoms, 60 k-points, bands at 118 k-points): 7 s on 16 vCPUs (AMD EPYC).", "r²SCAN single point with band energies (12 atoms, 60 k-points, bands at 16 k-points): 8 s on 4 vCPUs (AMD EPYC).", "r²SCAN+SOC single point with band energies (12 atoms, 48 k-points, bands at 11 k-points): 7 s on 16 vCPUs (AMD EPYC).", "Together these used 8.1 vCPU-minutes."]}}